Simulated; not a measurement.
{"formula": "La4UN5", "space_group": "I4", "property": "relaxed structure and formation energy", "method": {"name": "r²SCAN", "program": "dft", "known_error": "On compounds of Pa to Cm in our tests, with or without rVV10, it missed over 50 measured formation enthalpies by 0.07 to 0.08 eV per atom and 147 volumes by 2.2% on average. Its competing phases and elements may have used any of our builds. Put on one zero, their energies agreed within 0.13 meV per atom in nine of ten, but about one magnetic run in fifty ended in another state."}, "notes": ["A learned potential took the relaxation's first steps, and DFT finished it. No distortion of lower symmetry was looked for, except any that an order of spins or orbitals brings, so the crystal may be unstable against one.", "The values with spin–orbit coupling rest on a further run, with no atom moved and the spins started along c. All the others leave it out. With Pa to Cm we haven't tested the coupling's effect on the formation energy against measurement, and it can differ much between functionals and between programs.", "The hull is built from a list of measured and predicted phases of these elements, in the same method. Most of those were relaxed by a learned potential and then loosely by DFT, which in a few left the potential's cell as it was.", "In our tests the cohesive energies of Th to Cm missed by up to 1 eV per atom.", "The states at the Fermi level are averaged over about 0.1 eV.", "A label such as N1 counts that element's sites, in the structure's order.", "The formation energy is relative to double hcp La, α-U and N₂ molecules.", "Our list of phases has no other structure of this formula, so none was compared.", "A partly filled 5f shell has several states in r²SCAN, and a calculation can end in one that is up to 0.1 eV per atom above the lowest, with another gap and another ranking of the magnetic orders. In our tests, r²SCAN's volumes for metals with moments on uranium ran from 4% too small to 7% too large. In our tests against measurement, r²SCAN bound U₂N₃ too strongly, by 0.12 to 0.15 eV per atom, though it had UN's formation energy right.", "The moments on uranium are the spins alone, without the orbital moment, which opposes the spin and is usually as large or larger. The real moments on uranium, and their order, may be quite different, and in many such metals they vanish.", "Uranium has no stable isotope, so this crystal is radioactive.", "DFT can miss strong correlation in the 5f bands of uranium, so the real states at the Fermi level may be quite different.", "r²SCAN can give a metal moments that are too large, or that the real one lacks, and can choose the wrong order."], "structure": {"cell": {"a": 8.189, "c": 5.222}, "sites": [["La", "8c", 0.1016, 0.3001, 0], ["U", "2a", 0, 0, 0.4913], ["N", "2a", 0, 0, 0.0315], ["N", "8c", 0.089, 0.2612, 0.4973]], "relaxed_in": "r²SCAN", "before_relaxation": {"source": "a calculated one from the Alexandria database", "space_group": "I4", "cell": {"a": 8.175, "c": 5.227}, "sites": [["La", "8c", 0.1018, 0.2996, 0], ["U", "2a", 0, 0, 0.4907], ["N", "2a", 0, 0, 0.0378], ["N", "8c", 0.0875, 0.2581, 0.4967]]}}, "values": {"formation_energy_eV_per_atom": -1.585, "energy_above_hull_meV_per_atom": 15, "cohesive_energy_eV_per_atom": 6.1, "band_gap_eV": 0.0, "states_at_fermi_level_per_eV_per_atom": 0.37, "unenhanced_sommerfeld_coefficient_mJ_per_K2_per_mol_of_atoms": 0.87, "density_g_per_cm3": 8.19, "volume_Å3_per_atom": 17.51, "magnetic_order": "antiferromagnetic", "kind_of_order_is_decided_in_this_method": true, "net_moment_μB_per_formula_unit": 0.0, "formation_energy_with_spin_orbit_eV_per_atom": -1.6, "band_gap_with_spin_orbit_eV": 0.0, "states_at_fermi_level_with_spin_orbit_per_eV_per_atom": 0.39, "dimensions_of_bonding": 3, "is_polar": true, "nearest_neighbours_Å": {"U–N": 2.26, "La–N": 2.58}, "neighbours": {"La": "6 N at 2.58 to 2.93 Å, 3 U (2 at 3.65 and 1 at 3.71 Å) and 9 La (2 at 3.66, 3 at 3.67 and 4 at 3.68 Å) [LaN₆ octahedron, uneven bonds, angles 76 to 98°]", "U": "6 N (4 at 2.26, 1 at 2.40 and 1 at 2.82 Å) and 12 La (8 at 3.65 and 4 at 3.71 Å) [UN₆ octahedron, uneven bonds]", "N1": "2 U at 2.40 and 2.82 Å and 4 La at 2.60 Å", "N2": "1 U at 2.26 Å and 5 La at 2.58 to 2.93 Å"}, "lowest_mixture_of_other_formulas": [{"formula": "La5UN6", "space_group": "C2/m", "share_of_atoms": 0.8, "formation_energy_eV_per_atom": -1.599, "structure_is_from": "OQMD"}, {"formula": "La2UN3", "space_group": "Fddd", "share_of_atoms": 0.2, "formation_energy_eV_per_atom": -1.601, "structure_is_by_analogy": true}], "energy_above_that_mixture_meV_per_atom": 15}, "notes_on_the_results": {"notes": ["Through its 6 N, La shares edges with 9 La and 3 U, and corners with 5 La (La–N–La 165 to 173°) and 1 U. Through its 6 N, U shares edges with 12 La, and corners with 4 La and 2 U (U–N–U 180°).", "The relaxed crystal is itself among the listed phases, one from Alexandria."]}, "run_times": {"relaxation_and_ground_state": ["The learned potential PET-OMat, first guess at the structure, which DFT may not use (10 atoms): 12 s on 4 vCPUs (Intel Xeon).", "r²SCAN single point, 8 runs: from 17 s (10 atoms, 81 k-points, spin-polarised, light settings) to 44 s (10 atoms, 256 k-points, spin-polarised, light settings) on 4 vCPUs (Intel Xeon), summing to 3.6 min.", "r²SCAN single point, 7 runs (spin-polarised): from 13 s (20 atoms, 45 k-points, light settings) to 79 s (20 atoms, 128 k-points, light settings) on 16 vCPUs (Intel Xeon), summing to 4.2 min.", "r²SCAN relaxation, 2 runs (spin-polarised): 2.0 min (10 atoms, 256 k-points, 7 steps) and 2.6 min (20 atoms, 128 k-points, 5 steps) on 16 vCPUs (Intel Xeon).", "r²SCAN single point with band energies (20 atoms, 250 k-points, bands at 104 k-points, spin-polarised): 92 s on 16 vCPUs (Intel Xeon).", "r²SCAN single point with density of states (20 atoms, 54 k-points, 432-point k-mesh for the density of states, spin-polarised): 56 s on 16 vCPUs (Intel Xeon).", "r²SCAN+SOC single point with density of states (20 atoms, 54 k-points, 432-point k-mesh for the density of states): 91 s on 16 vCPUs (Intel Xeon).", "Together these used 3.7 vCPU-hours."]}}